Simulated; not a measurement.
{"formula": "KMnPuTe3", "space_group": "P2_1/m", "property": "band gap", "method": {"name": "HSE06, without phonons or spin–orbit coupling", "program": "dft", "known_error": "We have no test on such magnets, and in our tests on four magnetic dioxides of actinides HSE06 missed the measured gap by 0.3 eV on average."}, "notes": ["The least direct gap is taken within one spin.", "Spin–orbit coupling, which is left out, splits the 5f bands of plutonium, and may change this gap markedly.", "Coordinates of k are in the reciprocal axes of the conventional cell.", "The remaining notes are on the crystal's structure and ground state.", "A partly filled 5f shell has several states in r²SCAN, and a calculation can end in one that is up to 0.1 eV per atom above the lowest, with another gap and another ranking of the magnetic orders.", "r²SCAN+rVV10 can choose the wrong magnetic order, or give one to a crystal that really has none."], "caution": "The crystal's structure or ground state is in some doubt; see the notes after the results.", "values": {"band_gap_eV": 1.84, "gap_type": "indirect, but nearly direct", "valence_top_at": "zone-boundary point k = (0, 0, 0.5)", "conduction_bottom_at": "zone-boundary point k = (0, 0.5, 0)", "least_direct_gap_eV": 1.86, "least_direct_gap_at": "Γ", "band_gap_with_spin_orbit_eV": null}, "structure": {"cell": {"a": 9.53, "b": 4.498, "c": 10.235, "beta": 105.26}, "sites": [["K", "2e", 0.2004, 0.25, 0.2341], ["Mn", "2e", 0.0792, 0.25, 0.5988], ["Pu", "2e", 0.6724, 0.25, 0.1431], ["Te", "2e", 0.1003, 0.25, 0.8651], ["Te", "2e", 0.5445, 0.25, 0.83], ["Te", "2e", 0.7894, 0.25, 0.4727]], "relaxed_in": "r²SCAN+rVV10", "starting_structure": "a calculated one from the Alexandria database"}, "ground_state": {"method": "r²SCAN+rVV10", "program": "dft", "energy_above_hull_meV_per_atom": 10, "band_gap_eV": 0.64, "band_gap_with_spin_orbit_eV": 0.6, "magnetic_order": "ferrimagnetic"}, "notes_on_the_results": {"notes": ["Both edges belong to the majority spin.", "HSE06 with spin–orbit coupling isn't set up here for magnets. The change that the coupling makes in r²SCAN+rVV10 would leave a gap of 1.80 eV, but what it does to this partly filled shell there needn't hold in HSE06.", "The remaining notes are on the crystal's structure and ground state.", "The ground state's moments on plutonium are the spins alone, without the orbital moments that spin–orbit coupling brings. The real moments on plutonium, and their order, may be quite different, or they may vanish.", "In its magnetic order, a distortion shifts atoms by up to 0.02 Å, which is averaged out in the structure that is given.", "A run with spin–orbit coupling can settle in several states, so it was started both afresh and from the saved density of a run without the coupling. The start from the density gives the values with the coupling, since it ended 16 meV per Pu atom below the fresh start, which had a gap of 0.30 eV. These starts can't rule out a still lower state. Each run that read the density was on the DFT code, and its time includes a repeat of the run that saved it."]}, "run_times": {"this_property": ["HSE06 single point with band energies, 2 runs (12 atoms, 18 k-points, bands at 9 k-points, spin-polarised): 11 to 14 min each on 16 vCPUs (AMD EPYC).", "PBEsol+U single point, 2 runs (12 atoms, 8 k-points, spin-polarised): 13 to 36 s each on 4 vCPUs (AMD EPYC).", "PBEsol+U search for the lowest filling of the orbitals (12 atoms, 8 k-points, spin-polarised, light settings): 2.1 min on 4 vCPUs (AMD EPYC).", "Together these used 6.9 vCPU-hours."]}}